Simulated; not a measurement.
{"formula": "La4CuGe3", "space_group": "Pmm2", "property": "orbital make-up of the electronic states", "method": {"name": "r²SCAN, with Löwdin's projections of the states", "program": "our DFT code", "known_error": "In our tests on 61 crystals, our DFT code and VASP agreed within 0.05 eV on a centre and 1 point on a share nine times in ten, but another choice of orbitals often changes a share by 10 to 60% of itself, and typically moves a centre by 0.1 eV, or by 0.3 for an early metal's d and 0.7 for a metal's p."}, "notes": ["Our DFT code projects the states on free atoms' orbitals, made orthogonal by Löwdin's method, and our own script averages over energy, so counts and shares are approximate.", "A shell's centre is the mean energy of the middle 80% of its filled states, over all its element's atoms, and its marks are the means around their 10% and 90% points. Its count includes its share of the bonds, so a formally empty shell has one too.", "Energies are from the Fermi level, and states are counted down to −12 eV, or −17 for La 5d, Ge 4s and Ge 4p. A shell may have gaps between its marks, so its centre is a mean and needn't be a level. Weight in a distant band can pull a mark far out, and the centre too.", "Densities of states are of both spins, and are converged to about 5%, except beside narrow peaks and in dips. Those at the Fermi level are averaged over about 0.1 eV, so beside a steep edge they take in its tail.", "The rest of the states lies in shells that aren't named, such as most elements' outer s, or in no orbital, as between the atoms. Most metals' empty p shells aren't projected on, so their neighbours' counts and shares take in part of that weight.", "The d shell of La is wide enough to take in part of the neighbours' states, so its weight in the filled states and at the Fermi level can be too high.", "The f shell of La is empty in the free atom, so its count is mixed in from other states, and its weight in the filled states and at the Fermi level depends much on the projection.", "The remaining notes are on the crystal's structure and ground state.", "r²SCAN can give a metal moments that are too large, or that the real one lacks, and can choose the wrong order."], "structure": {"cell": {"a": 4.2, "b": 4.465, "c": 11.462}, "sites": [["La", "1a", 0, 0, 0], ["La", "1b", 0, 0.5, 0.4975], ["La", "1c", 0.5, 0, 0.7168], ["La", "1d", 0.5, 0.5, 0.2191], ["Cu", "1a", 0, 0, 0.3037], ["Ge", "1b", 0, 0.5, 0.7839], ["Ge", "1c", 0.5, 0, 0.4283], ["Ge", "1d", 0.5, 0.5, 0.9318]], "relaxed_in": "r²SCAN", "starting_structure": "a calculated one from the Alexandria database"}, "values": {"filled_shells": {"La 5d": {"electrons_per_atom": 2.1, "centre_eV": -1.66, "lower_mark_eV": -5.9, "upper_mark_eV": -0.3}, "La 4f": {"electrons_per_atom": 0.1, "centre_eV": -1.39, "lower_mark_eV": -4.4, "upper_mark_eV": -0.2}, "Cu 3d": {"electrons_per_atom": 9.7, "centre_eV": -2.99, "lower_mark_eV": -3.3, "upper_mark_eV": -2.4}, "Ge 4s": {"electrons_per_atom": 1.4, "centre_eV": -8.26, "lower_mark_eV": -9.9, "upper_mark_eV": -5.5}, "Ge 4p": {"electrons_per_atom": 2.9, "centre_eV": -2.22, "lower_mark_eV": -4.6, "upper_mark_eV": -0.7}}, "states_at_the_fermi_level_per_eV_per_atom": 0.53, "mean_states_per_eV_per_atom_in_ranges_from_the_fermi_level": {"−1.5 to 0 eV": 0.72, "−0.3 to 0 eV": 0.67, "0 to 0.3 eV": 0.61, "0 to 1.5 eV": 0.78}, "shares_at_the_fermi_level_percent": {"La 5d": 65, "Ge 4p": 15, "La 4f": 6, "Cu 3d": 2, "Ge 4s": 1, "the rest": 11}, "states_at_the_fermi_level_per_eV_per_atom_of_its_element": {"La 5d": 0.69, "La 4f": 0.065, "Cu 3d": 0.082, "Ge 4s": 0.019, "Ge 4p": 0.22}}, "ground_state": {"method": "r²SCAN", "program": "our DFT code", "energy_above_hull_meV_per_atom": 121, "magnetic_order": "ferrimagnetic", "kind_of_order_is_decided_in_this_method": false}, "notes_on_the_results": {"notes": ["Within 1.5 eV of the Fermi level the density of states, per eV and atom and averaged over about 0.1 eV, is highest (1.03) at +0.75 eV. Within 1.5 eV of the Fermi level it is lowest (0.50) at −1.45 eV."]}, "run_times": {"this_property": ["Our DFT code, r²SCAN single point with density of states (8 atoms, 216 k-points, 1,440-point k-mesh for the density of states, spin-polarised): 2.0 min on 16 vCPUs (AMD EPYC)."]}}